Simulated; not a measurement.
{"formula": "IrNb3(PO4)6", "space_group": "R3", "property": "dielectric response", "method": {"name": "r²SCAN perturbation theory, at 0 K", "program": "dft", "known_error": "In our tests against measurements, in r²SCAN, electronic permittivities under 5, in transition metals' compounds, were typically 10% off (4 crystals), and static ones under 20 were 4% off (85, mostly measured at room temperature)."}, "notes": ["In our tests on crystals that have gaps under 1.5 eV and no Pb or Bi, the electronic permittivity was up to 40% off.", "The indices and the reflectance, at normal incidence, hold well below the gap and above the vibrations, and the polarisability is by Clausius and Mossotti's relation. A single permittivity is a mean over directions, and the single index and the reflectance follow from the mean electronic permittivity. The principal indices are listed lowest first, and the birefringence is their spread.", "Tensors have x along a and y in the plane of a and b, and a Born tensor is that of the atom at its site's listed position, with a row for each direction of the field. An element's sites are numbered in the structure's order.", "The listed frequencies are harmonic, at Γ and transverse, with each degenerate set given once. Stability away from Γ wasn't calculated.", "The static permittivity is for a cell that keeps its shape, so it leaves out any part from a piezoelectric strain.", "The values leave out spin–orbit coupling.", "The remaining notes are on the crystal's structure and ground state.", "In our tests on compounds of Rh, Ir, Pd, Pt or Au with oxygen or a halogen, the gap in r²SCAN was typically 30 to 50% narrower than HSE06's, which may itself be too wide.", "With spin–orbit coupling a gap in r²SCAN is usually too narrow, so it needn't be nearer the real one than the gap without."], "caution": "Some of these results are doubtful; see the notes after them.", "values": {"static_permittivity": 11.0, "electronic_permittivity": 3.86, "ionic_permittivity": 7.13, "refractive_index": 1.97, "principal_refractive_indices": [1.943, 1.976, 1.976], "birefringence": 0.033, "reflectance_below_the_gap": 0.106, "electronic_polarisability_Å3_per_formula_unit": 55.4, "static_permittivity_tensor": [[11.0, 0, 0], [0, 11.0, 0], [0, 0, 10.9]], "electronic_permittivity_tensor": [[3.91, 0, 0], [0, 3.91, 0], [0, 0, 3.78]], "born_charges_e": [{"site": "Ir", "mean": 2.6, "tensor": [[2.66, 0.42, 0], [-0.42, 2.66, 0], [0, 0, 2.47]]}, {"site": "Nb1", "mean": 7.24, "tensor": [[7.24, -0.47, 0], [0.47, 7.24, 0], [0, 0, 7.25]]}, {"site": "Nb2", "mean": 7.13, "tensor": [[7.19, -0.33, 0], [0.33, 7.19, 0], [0, 0, 7.01]]}, {"site": "Nb3", "mean": 7.18, "tensor": [[7.21, -0.65, 0], [0.65, 7.21, 0], [0, 0, 7.1]]}, {"site": "P1", "mean": 4.81, "tensor": [[4.99, 0.26, 0.94], [-0.69, 5.12, -0.06], [1.47, 0.73, 4.33]]}, {"site": "P2", "mean": 4.77, "tensor": [[4.22, 0.18, 0.23], [-0.64, 5.51, 0.34], [1.06, 1.35, 4.58]]}, {"site": "O1", "mean": -2.29, "tensor": [[-1.5, 0.76, -0.87], [0.92, -2.65, 1.55], [-0.99, 1.26, -2.72]]}, {"site": "O2", "mean": -2.53, "tensor": [[-2.5, 1.96, -1.01], [1.48, -3.15, 1.16], [-1.06, 1.72, -1.94]]}, {"site": "O3", "mean": -2.52, "tensor": [[-1.53, 1.13, 0.54], [1.1, -4.15, -1.38], [0.86, -1.91, -1.88]]}, {"site": "O4", "mean": -1.61, "tensor": [[-1.34, 0.15, 0.34], [0.79, -1.67, -0.99], [0.49, -0.52, -1.82]]}, {"site": "O5", "mean": -2.5, "tensor": [[-1.62, -1.16, -0.66], [-1.18, -4.01, -1.42], [-0.91, -1.7, -1.88]]}, {"site": "O6", "mean": -2.27, "tensor": [[-1.63, -0.93, -0.97], [-0.82, -2.52, -1.73], [-0.57, -1.36, -2.66]]}, {"site": "O7", "mean": -2.29, "tensor": [[-3.03, 0.06, -1.67], [0.26, -1.08, 0.23], [-1.73, 0.14, -2.76]]}, {"site": "O8", "mean": -1.62, "tensor": [[-2.7, -0.08, -0.44], [0.42, -0.94, 0.03], [-1.31, -0.16, -1.22]]}], "infrared_active_frequencies_cm-1": [68, 98, 117, 133, 133, 136, 149, 151, 153, 165, 168, 176, 205, 210, 221, 229, 251, 251, 260, 269, 282, 293, 305, 309, 316, 332, 335, 360, 366, 367, 382, 405, 425, 432, 443, 450, 450, 454, 541, 552, 553, 561, 571, 578, 590, 596, 632, 640, 665, 673, 919, 925, 927, 948, 951, 964, 1053, 1053, 1059, 1101, 1134, 1137, 1180, 1182, 1200, 1235], "permittivity_that_each_adds": [0.01, 0.01, 0.01, 0.02, 0.05, 0.03, 0.06, 0.11, 0.0, 0.05, 0.19, 0.17, 0.06, 0.02, 0.03, 0.48, 0.07, 0.11, 0.09, 0.12, 0.55, 0.04, 0.1, 0.56, 0.27, 0.17, 1.41, 0.3, 0.05, 0.05, 0.18, 0.04, 0.0, 0.01, 0.0, 0.03, 0.02, 0.01, 0.02, 0.0, 0.01, 0.0, 0.06, 0.0, 0.0, 0.01, 0.06, 0.0, 0.01, 0.0, 0.62, 0.33, 0.08, 0.0, 0.06, 0.09, 0.04, 0.06, 0.02, 0.0, 0.07, 0.04, 0.0, 0.02, 0.0, 0.0], "other_optical_frequencies_cm-1": [], "highest_polar_longitudinal_frequency_cm-1": 1236}, "structure": {"cell": {"a": 8.592, "c": 22.291}, "sites": [["Ir", "3a", 0, 0, 0.002], ["Nb", "3a", 0, 0, 0.2171], ["Nb", "3a", 0, 0, 0.4991], ["Nb", "3a", 0, 0, 0.7138], ["P", "9b", 0.0053, 0.2808, 0.105], ["P", "9b", 0.0067, 0.7179, 0.6079], ["O", "9b", 0.0067, 0.8188, 0.5508], ["O", "9b", 0.0041, 0.8153, 0.2664], ["O", "9b", 0.0565, 0.2152, 0.7605], ["O", "9b", 0.0719, 0.2209, 0.0525], ["O", "9b", 0.1471, 0.4786, 0.1167], ["O", "9b", 0.1587, 0.4743, 0.8297], ["O", "9b", 0.1764, 0.7146, 0.3278], ["O", "9b", 0.188, 0.7354, 0.614]], "relaxed_in": "r²SCAN", "starting_structure": "a guess, made by putting other elements into another crystal's structure, and relaxing or resizing it with learned potentials"}, "ground_state": {"method": "r²SCAN", "program": "dft", "energy_above_hull_meV_per_atom": 0, "magnetic_order": "none"}, "notes_on_the_results": {"notes": ["The least direct gap is only 1.32 eV in r²SCAN, whose gaps are usually too narrow, so the electronic permittivity and the figures that grow with it may be too large. In our tests r²SCAN's ε∞ was 7% above measurement in GaAs, but 29% in Cu₂O, whose band edge has d states.", "Of the 7.13 that the ions add to the mean permittivity, 1.41 comes from the vibration at 335 cm⁻¹ (kinetic energy 78% O and 16% Nb) and 0.62 from that at 919 cm⁻¹ (64% O and 36% P). The lowest vibration that adds 0.1 or more is at 151 cm⁻¹ (53% O, 25% Nb and 14% P), and adds 0.11. The polar vibrations' mean frequency, weighted by what each adds and taken over inverse squares, is 297 cm⁻¹. That leaves out those under 136 cm⁻¹, which together add only 0.09.", "The lowest optical vibration's kinetic energy is 84% O, and the highest one's 65% O and 35% P."]}, "run_times": {"this_property": ["r²SCAN DFPT Γ-point phonons, permittivity and Born charges with their ground state (34 atoms, 4×4×4 k-mesh, further k-points of its own for the field's response): 2.9 min on 16 vCPUs (AMD EPYC)."]}}